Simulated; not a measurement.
{"formula": "Co2ZrSn", "space_group": "Fm-3m", "property": "orbital make-up of the electronic states", "method": {"name": "r²SCAN, with Löwdin's projections of the states", "program": "our DFT code", "known_error": "In our tests on 61 crystals, our DFT code and VASP agreed within 0.05 eV on a centre and 1 point on a share nine times in ten, but another choice of orbitals often changes a share by 10 to 60% of itself, and typically moves a centre by 0.1 eV, or by 0.3 for an early metal's d and 0.7 for a metal's p."}, "notes": ["Our DFT code projects the states on free atoms' orbitals, made orthogonal by Löwdin's method, and our own script averages over energy, so counts and shares are approximate.", "A shell's centre is the mean energy of the middle 80% of its filled states, over all its element's atoms, and its marks are the means around their 10% and 90% points. Its count includes its share of the bonds, so a formally empty shell has one too.", "Energies are from the Fermi level, and states are counted down to −12 eV, or −17 for Zr 4d, Sn 5s and Sn 5p. A shell may have gaps between its marks, so its centre is a mean and needn't be a level. Weight in a distant band can pull a mark far out, and the centre too.", "Densities of states are of both spins, and are converged to about 5%, except beside narrow peaks and in dips. Those at the Fermi level are averaged over about 0.1 eV, so beside a steep edge they take in its tail.", "The rest of the states lies in shells that aren't named, such as most elements' outer s, or in no orbital, as between the atoms. Most metals' empty p shells aren't projected on, so their neighbours' counts and shares take in part of that weight.", "These states are calculated without spin–orbit coupling, which would split Sn 5p.", "The remaining notes are on the crystal's structure and ground state.", "r²SCAN can give a metal moments that are too large, or that the real one lacks, and can choose the wrong order."], "structure": {"cell": {"a": 6.261}, "sites": [["Co", "8c", 0.25, 0.25, 0.25], ["Zr", "4a", 0, 0, 0], ["Sn", "4b", 0.5, 0.5, 0.5]], "relaxed_in": "r²SCAN", "starting_structure": "a measured one from the Crystallography Open Database"}, "values": {"filled_shells": {"Co 3d": {"electrons_per_atom": 7.9, "centre_eV": -1.89, "lower_mark_eV": -3.5, "upper_mark_eV": -0.7}, "Zr 4d": {"electrons_per_atom": 3.3, "centre_eV": -2.59, "lower_mark_eV": -5.7, "upper_mark_eV": -0.8}, "Sn 5s": {"electrons_per_atom": 1.3, "centre_eV": -8.63, "lower_mark_eV": -9.7, "upper_mark_eV": -5.3}, "Sn 5p": {"electrons_per_atom": 3.1, "centre_eV": -3.73, "lower_mark_eV": -5.5, "upper_mark_eV": -1.1}}, "states_at_the_fermi_level_per_eV_per_atom": 0.19, "mean_states_per_eV_per_atom_in_ranges_from_the_fermi_level": {"−1.5 to 0 eV": 1.14, "−0.3 to 0 eV": 0.27, "0 to 0.3 eV": 0.14, "0 to 1.5 eV": 0.38}, "shares_at_the_fermi_level_percent": {"Zr 4d": 39, "Co 3d": 38, "Sn 5p": 14, "Sn 5s": 1, "the rest": 9}, "states_at_the_fermi_level_per_eV_per_atom_of_its_element": {"Co 3d": 0.14, "Zr 4d": 0.29, "Sn 5s": 0.006, "Sn 5p": 0.1}}, "ground_state": {"method": "r²SCAN", "program": "our DFT code", "energy_above_hull_meV_per_atom": 0, "magnetic_order": "ferromagnetic"}, "notes_on_the_results": {"notes": ["Within 1.5 eV of the Fermi level the density of states, per eV and atom and averaged over about 0.1 eV, is highest (2.05) at +1.45 eV. Within 1.5 eV of the Fermi level it is lowest (0.10) at +0.50 eV."]}, "run_times": {"this_property": ["Our DFT code, r²SCAN single point with density of states (4 atoms, 10×10×10 k-mesh, 18×18×18 k-mesh for the density of states, spin-polarised): 44 s on 4 vCPUs (AMD EPYC)."]}}